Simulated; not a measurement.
{"fragment": "SiHCH3", "formula": "SiCH4", "face": "TaSi₂(10-12)", "about": "Part of a network of reactions for the thermal atomic layer deposition of TaSi2 on itself. The slab was cut from the crystal at rev-vdW-DF2's lattice (a = 4.800, c = 6.586 Å), and is 7.6 Å thick, with its lowest 52% of atoms held and Si outermost. In rev-vdW-DF2 it had the lowest surface energy of 24 endings of 6 low-index faces that aren't polar, each in its smallest cell, at chemical potentials midway between those of the film's equilibria with its two neighbouring solids. In rev-vdW-DF2's tests of this slab with Cl, CO and an adatom, a finer k-mesh than the energies' moved an energy of adsorption by up to 0.009 eV (0.6%), a wider cell (where the site was the same) by 0.01 eV (0.7%), and more held layers by 0.06 eV (3.8%), where the percentages are of those energies' mean size.", "method": "Plane-wave PAW DFT. rev-vdW-DF2 made the structures and vibrations, from starts that learned potentials proposed, and r²SCAN+rVV10, optB88-vdW and RPBE are single points on those structures. optB88-vdW is close kin to rev-vdW-DF2, so their agreement shows little, and RPBE has no dispersion, so it binds large fragments too weakly. A star marks what is adsorbed. Each fragment is alone in its cell on a clean face, where a film that grows is crowded and rough. Energies are electronic, with no zero-point energy unless they say so. The slab is Ta27Si60, with its lowest 45 atoms held, in a cell of 1.53 nm² by 25 Å, with a dipole correction. Its k-mesh is 2×2 shifted for structures and 3×3 shifted for energies, which are extrapolated from a Gaussian smearing of 0.2 eV. Each energy had a search for lower electronic states. rev-vdW-DF2's also tested for a magnet, and the other methods have spin only where it found one. Free molecules and solids were relaxed in rev-vdW-DF2 too, in cells and meshes of their own, and each method has one cutoff for them and the slab. Atoms count as bonded within 1.22 times the sum of their covalent radii plus 0.1 Å, and hollows of different stacking aren't told apart. Wavenumbers are with the slab held still, so by the reduced mass the stretch of a bond to one of its atoms is too low, by up to about half where that atom is much the lighter.", "search": "The learned potential PET-MAD relaxed 40 starts, which were made by docking it at random sites. It then tried 16 changes to the lowest. Another learned potential relaxed 96 more starts. DFT relaxed 4 of the proposed structures.", "known_errors": ["Against 9 binding energies of H, O and small molecules on Ru, Rh and Ir, derived from measurements, the mean absolute error was 0.33 eV (29% of the mean size) in rev-vdW-DF2, 0.49 (43%) in r²SCAN+rVV10, 0.33 (29%) in optB88-vdW and 0.29 (25%) in RPBE. In rev-vdW-DF2, all of them were too strong. RPBE's error is mostly that of NH₃ and two alkanes, which it binds too weakly or not at all. In rev-vdW-DF2, 7 differences between them of over 0.2 eV (0.61 on average) were 25% off, and 100% had the right sign. So rev-vdW-DF2 missed our pass mark (0.2 eV and 25%, with differences under 50% off and 85% right in sign). Trends between faces are barely tested. No measured case had a halogen, a precursor or a large ligand, or was on Mo or a compound.", "A random 75 early fragments were searched again, about three times as hard and from another seed. In rev-vdW-DF2 that found a state over 0.1 eV lower (3% of a mean formation energy) in 6 of them, by at most 0.8 eV. The larger ones among them had had about 50 to 65 starts on PET-MAD, where later ones have 112."], "first_starts_that_became_something_else_on_PET-MAD": {"SiCH3* + H*": 1}, "formation_energy_eV": {"reaction": "CH4(g) + SiH4(g) → SiHCH3* + 2 H2(g)", "rev-vdW-DF2": -0.8, "r²SCAN+rVV10": -0.8, "optB88-vdW": -0.71, "RPBE": -0.09, "range": "0.71 eV, 118% of their mean size (0.09 eV without RPBE)", "signs": "agree"}, "in_rev-vdW-DF2": {"bonded": "Si to 1 Si and 2 Ta; H to 1 Ta", "bonds_to_the_slab_Å": {"Si5–Si(s)": [2.43], "Si5–Ta(s)": [2.6, 2.63], "H6–Ta(s)": [1.96]}, "own_bonds_Å": {"C1–H2": 1.1, "C1–H3": 1.1, "C1–H4": 1.1, "C1–Si5": 1.88, "Si5–H6": 1.62}, "bader_charge_e": -0.24, "bader_charges_e": {"C1": -0.71, "H2": 0.03, "H3": 0.03, "H4": 0.03, "Si5": 1.0, "H6": -0.62}, "work_function_eV": {"clean": 4.94, "with_it": 4.66}, "d_band_centre_of_the_bonded_atoms_when_clean_eV": 0.59, "largest_move_of_a_slab_atom_Å": 1.1, "wavenumbers_cm-1": "84 101 112 173 219 262 499 695 747 762 1224 1282 1396 1397 1459 2943 3021 3033", "poses_and_their_eV_above_it_on_the_structures_mesh": [["Si to 1 Si and 2 Ta; H to 1 Ta", 0.0], ["Si to 2 Si and 2 Ta; H to 1 Ta", 0.09], ["Si to 1 Si and 2 Ta; H to 1 Ta", 0.26], ["Si to 2 Si and 1 Ta; H to 1 Ta", 0.37]], "structure_Å": "C1 0.00 0.00 2.38; H2 0.45 -0.75 3.04; H3 0.57 0.94 2.47; H4 -1.03 0.19 2.71; Si5 0.03 -0.58 0.59; H6 1.27 -1.63 0.54; Ta(s) -1.19 0.16 -1.58; Ta(s) 1.92 -0.98 -1.20; Si(s) -1.57 -2.30 -0.06"}, "notes_on_the_results": {"doubts": ["It moves an atom of the slab by 1.1 Å, so it doesn't simply lie on the face as that was cut."]}, "run_times": ["a search for a fragment's poses with the learned potential PET-MAD (93 atoms): 254 s on 16 vCPUs (AMD EPYC).", "relaxations with a learned potential, and not DFT (93 atoms): 13 s on one shared H100.", "rev-vdW-DF2 relaxation of a slab, 5 runs (87 to 93 atoms): 36 to 684 s each on 16 vCPUs (AMD EPYC, Intel Xeon).", "rev-vdW-DF2 single point on a slab, with a search for lower electronic states, 4 runs (87 to 93 atoms): 24 to 328 s each on 16 vCPUs (AMD EPYC).", "r²SCAN+rVV10 single point on a slab, with a search for lower electronic states, 2 runs (87 to 93 atoms): 135 to 1,040 s each on 16 vCPUs (AMD EPYC, Intel Xeon).", "optB88-vdW single point on a slab, with a search for lower electronic states, 2 runs (87 to 93 atoms): 43 to 135 s each on 16 vCPUs (AMD EPYC, Intel Xeon).", "RPBE single point on a slab, with a search for lower electronic states, 2 runs (87 to 93 atoms): 48 to 57 s each on 16 vCPUs (AMD EPYC).", "rev-vdW-DF2 force constants of an adsorbate by finite differences in the DFT code (93 atoms): 665 s on 16 vCPUs (AMD EPYC)."]}